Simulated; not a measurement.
{"formula": "TiOBr", "space_group": "Pmmn", "property": "Bader charges", "method": {"name": "r²SCAN+U+rVV10 (U = 1.4 eV on Ti), with Bader's analysis of the density", "program": "our DFT code", "known_error": "In our tests on over 100 crystals, our DFT code's and VASP's mean charges of an element differed by 0.01 e in the median, and by about 0.3 e at most, in perchlorates, where our DFT code's match a calculation with all the electrons."}, "notes": ["A Bader charge is not an oxidation state: in a salt it's usually smaller, and in an alloy it also counts how the atoms share the space.", "Our own script averages the atoms' charges, and gives any maximum of the density on a bond between two like atoms of a non-metal or metalloid to those atoms.", "The remaining notes are on the crystal's structure and ground state.", "r²SCAN+U+rVV10 can choose the wrong magnetic order, or give one to a crystal that really has none.", "A U can give moments to a compound with one d electron that really has none, as it does the metal SrVO₃, and VO₂, whose ions really pair."], "structure": {"origin_choice": 2, "cell": {"a": 3.522, "b": 3.777, "c": 8.505}, "sites": [["Ti", "2a", 0.25, 0.25, 0.1106], ["O", "2b", 0.25, 0.75, 0.0495], ["Br", "2b", 0.25, 0.75, 0.6706]], "relaxed_in": "r²SCAN+U+rVV10 (U = 1.4 eV on Ti)", "starting_structure": "a measured one from the Crystallography Open Database"}, "values": {"mean_charges_e": {"Ti": 1.97, "O": -1.35, "Br": -0.62}, "mean_basin_volumes_Å3": {"Ti": 9.1, "O": 13.3, "Br": 34.2}}, "ground_state": {"method": "r²SCAN+U+rVV10", "program": "our DFT code", "energy_above_hull_meV_per_atom": 0, "magnetic_order": "antiferromagnetic"}, "run_times": {"this_property": ["Our DFT code, r²SCAN+U+rVV10 single point with Bader charges (12 atoms, 168 k-points, spin-polarised): 12 s on 16 vCPUs (AMD EPYC)."]}}